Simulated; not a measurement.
{"formula": "ZnZrNb2O8", "space_group": "P2", "property": "spontaneous polarisation and its reversal", "method": {"name": "r²SCAN, by the Berry phase along a path from a relaxed non-polar structure, at 0 K", "program": "The DFT code, with our own scripts for that structure, the path, the branch and the barrier", "known_error": "In our tests on 22 ferroelectric phases, the polarisation at 0 K was typically 28% from the one measured at finite temperature and usually too high, by half or more in all five with barriers under 5 meV per atom. At worst it was 6.6 times the measured one in SrBi₂Ta₂O₉ and 3.5 times in Sn₂P₂S₆, or 1.9 and 2.3 times other published values, which we took up only after seeing those misses. No measurement tests the barrier or the field."}, "notes": ["The polarisation is the change from the reference, a non-polar structure halfway to the reversed crystal, on the one branch that the Berry phase follows over 7 points of a path from there to the crystal, which are interpolated and not relaxed. It is the charge that this route carries, and one that moves other atoms, or turns whole molecules, can give another size or the opposite sign.", "The reference was relaxed with its symmetry held, and is given with its own axes, origin and order of sites.", "The reference is the top of the path. Another route could be easier.", "Of five far references that were found, DFT was given only the one that a learned potential, PET-OMat, chose after relaxing each itself. No value here is the potential's.", "References were sought only in the crystal's primitive cell. An antipolar order that needs a larger cell wasn't tried, and could lie far lower, even below the crystal.", "The remaining notes are on the crystal's structure and ground state.", "In a wide-gap oxide of Ti, V, Nb, Ta, Mo or W, the gap in r²SCAN is typically 0 to 15% below the measured edge of absorption, by our tests."], "caution": "Some of these results are doubtful; see the notes after them.", "values": {"spontaneous_polarisation_μC_per_cm2": 7.3, "switching_barrier_upper_bound_meV_per_atom": 48.8, "polar_well_depth_upper_bound_meV_per_atom": 48.8, "ideal_switching_field_upper_bound_MV_per_cm": null, "its_components_along_the_axes_μC_per_cm2": {"b": -7.3}, "quanta_between_branches_μC_per_cm2": {"b": 65.7}, "shifts_along_the_polarisation_Å": {"Zn": -0.29, "Zr": 0.42, "Nb1": -0.43, "Nb2": 0.34, "O1": 0.23, "O2": -0.23, "O3": 0.17, "O4": -0.17}, "reference_band_gap_eV": 3.02, "reference_energy_above_the_crystal_meV_per_atom": 48.8, "reference_structure": {"space_group": "P222", "cell": {"a": 4.955, "b": 4.98, "c": 5.311}, "sites": [["Zn", "1a", 0, 0, 0], ["Zr", "1g", 0, 0.5, 0.5], ["Nb", "1e", 0.5, 0.5, 0], ["Nb", "1f", 0.5, 0, 0.5], ["O", "4u", 0.2486, 0.2752, 0.8243], ["O", "4u", 0.2623, 0.2338, 0.3298]]}}, "structure": {"cell": {"a": 4.822, "b": 5.733, "c": 5.06, "beta": 91.12}, "sites": [["Zn", "1a", 0, 0, 0], ["Zr", "1b", 0, 0.3766, 0.5], ["Nb", "1c", 0.5, 0.5244, 0], ["Nb", "1d", 0.5, 0.8899, 0.5], ["O", "2e", 0.233, 0.0843, 0.3406], ["O", "2e", 0.2424, 0.3191, 0.838], ["O", "2e", 0.2771, 0.5901, 0.3168], ["O", "2e", 0.285, 0.8039, 0.8114]], "relaxed_in": "r²SCAN", "starting_structure": "a calculated one from the Materials Project"}, "ground_state": {"method": "r²SCAN", "program": "dft", "energy_above_hull_meV_per_atom": 17, "magnetic_order": "none"}, "notes_on_the_results": {"notes": ["The shifts of the crystal's sites run from the reference to the crystal, and are measured from the mean of the O atoms. The largest shift in any direction is 0.50 Å, of O.", "No switching field is given, since the polarisation, as interpolated over 4 even steps, grows only slowly along part of the path, or falls there.", "The path has a gap at every point that was calculated.", "Another reference, in space group P2/m, lies 246 meV per atom above the crystal. Its unrelaxed path's barrier is 246 meV per atom. By that route the polarisation would be 124 μC/cm² along +b, since other atoms end in other places, and so more or less charge is carried across the crystal.", "Another reference, in space group P2/m, lies 246 meV per atom above the crystal. Its unrelaxed path's barrier is 246 meV per atom. By that route the polarisation would be 139 μC/cm² along −b, since other atoms end in other places, and so more or less charge is carried across the crystal.", "The search went on to far references, which take a large shear, or a shift of over 1.2 Å for some atom or 0.56 Å as a root mean square. Their paths' values are printed only for comparison, since a real crystal may well not switch by so long a route.", "A far one, in space group C222, lies 435 meV per atom above the crystal. Its unrelaxed path's barrier is 435 meV per atom, and it carries 40.2 μC/cm²."]}, "run_times": {"this_property": ["r²SCAN relaxation, 8 runs (12 atoms): from 10 s (72 k-points, 2 steps) to 24 s (72 k-points, 11 steps) on 4 vCPUs, summing to 2.0 min.", "r²SCAN single point, 4 runs (12 atoms): from 21 s to 25 s (both of those: 300 k-points) on 4 vCPUs, summing to 91 s.", "r²SCAN single point with band energies, 6 runs (12 atoms): from 10 s (72 k-points, bands at 40 k-points) to 28 s (96 k-points, bands at 110 k-points) on 4 vCPUs (AMD EPYC), summing to 99 s.", "r²SCAN single point with band energies, 2 runs (12 atoms, 72 k-points, bands at 147 k-points): 6 to 10 s each on 16 vCPUs (AMD EPYC).", "r²SCAN single point with Berry-phase polarisation, 21 runs (12 atoms): from 11 s (5×5×5 k-mesh) to 46 s (294 k-points) on 4 vCPUs, summing to 9.9 min.", "r²SCAN single point with Berry-phase polarisation, 9 runs (12 atoms, 384 k-points): 11 to 16 s each on 16 vCPUs (AMD EPYC), summing to 2.0 min.", "The learned potential PET-OMat, screening of polarisation-switching paths (12 atoms, 5 paths): 34 s on 4 vCPUs (AMD EPYC).", "Together these used 99 vCPU-minutes."]}}